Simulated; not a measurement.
{"formula": "Li", "space_group": "Im-3m", "property": "sound speeds, the Debye temperature, and rough estimates of the thermal conductivity", "method": {"name": "Christoffel's equation for sound, starting from the crystal as relaxed in r²SCAN+D4", "program": "dft", "run_in": "r²SCAN+D4", "by_quantity": ["Debye temperature, longitudinal speed of sound, transverse speed of sound: r²SCAN+D4, from the elastic constants"], "in_general": "The elastic constants, from strained cells in the ground state's own method, give the speeds and the Debye temperature. Cahill's model gives the conductivity of a glass, and Slack's formula a rough one for the crystal, with no scattering calculated and the anharmonicity guessed from Poisson's ratio. In our test on 51 measured crystals, with r²SCAN's elastic constants, Slack's was typically off by a factor of 2.6, either way. The ground state's own program gives the stresses. Our own scripts fit the elastic constants to them, and apply the published formulas."}, "values": {"longitudinal_sound_speed_of_a_polycrystal_in_km/s": 5.9, "shear_sound_speed_of_a_polycrystal_in_km/s": 2.87, "Debye_mean_of_the_sound_speeds_in_km/s": 2.89, "highest_sound_speed_in_any_direction_in_km/s": 7.13, "lowest_sound_speed_in_any_direction_in_km/s": 1.29, "acoustic_impedance_of_a_polycrystal_in_MRayl": 3.2, "Debye_temperature_from_the_elastic_constants_in_K": 312, "least_lattice_thermal_conductivity_at_300_K_by_Cahill's_model_in_W/(m_K)": 0.76, "lattice_thermal_conductivity_at_300_K_by_Slack's_formula_in_W/(m_K)": null}, "structure": {"cell": {"a": 3.472}, "sites": [["Li", "2a", 0, 0, 0]], "relaxed_in": "r²SCAN+D4", "starting_structure": "a measured one from the Crystallography Open Database"}, "notes_on_the_results": {"notes": ["Sound, from the elastic constants by the DFT code's r²SCAN+D4: in a polycrystal 5.90 km/s lengthwise and 2.87 in shear, from a bulk modulus of 13.1 GPa, a shear modulus of 4.5 GPa and a density of 0.55 g/cm³. Its acoustic impedance is 3.2 MRayl.", "The three waves' speeds in km/s are 5.11, 4.50 and 4.50 along a. Over all directions they range from 1.29 to 7.13.", "Debye temperature: 312 K, from a mean speed of 2.89 km/s, which is over the single crystal's directions and weights the slowest waves most.", "Cahill's model gives 0.76 W/(m K) at 300 K for the conductivity that its lattice would have as a glass, which is roughly the least that it could have.", "In r²SCAN+D4 it is a metal, whose electrons carry and scatter heat, so Slack's estimate is left out.", "A scan of these strained cells with the program dftd4 found no sharp step in D4."]}, "run_times": {"this_calculation": ["r²SCAN+D4 relaxation in a fixed cell for the elastic constants, 2 runs (1 atom, 27×27×27 k-mesh, 1 step): 3 to 7 s each on 16 vCPUs (AMD EPYC).", "r²SCAN+D4 relaxation in a fixed cell for the elastic constants (1 atom, 27×27×27 k-mesh, 1 step): 4 s on 4 vCPUs (Intel Xeon).", "dftd4, D4 dispersion coefficients under strain (1 atom): 1 s on 4 vCPUs (AMD EPYC).", "Together these used 3.0 vCPU-minutes."]}}